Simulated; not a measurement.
{"material": "Pnma Co₂Si(001) on P-6m2 WN(0001)", "family": "joints between two conductors", "design": {"substrate": "WN", "film": "Co2Si", "fit": 1}, "method": "One abrupt interface between two stoichiometric slabs in vacuum, at 0 K, with the film strained to the substrate. Indices are on the axes of each space group's standard setting. Each crystal was relaxed beforehand in r²SCAN+rVV10 in VASP. The learned potential PET-MAD ranked its faces and endings, and with D3 chose the arrangement, and but for magnetic metals and some other magnets set the film's thinning and inner displacements and each slab's far face, which DFT holds as they are. r²SCAN+rVV10 in our DFT code (PAW, 480 eV, dipole correction) relaxed up to 6 Å on each side of the interface, and the same atoms of each slab alone, for up to three pairs of endings. The values are those of the pair with the highest work of separation less the cost of its two cuts, which is the potential's less what the bare slabs gain in DFT.", "check_against_measurements": {"summary": "The works were compared with published values for 30 pairs. The 6 pairs of solid elements, whose values rest on estimated surface energies, were 0.27 J/m² off (root mean square), but the 24 of a metal on a carbide, nitride or boride, mostly measured as liquid drops and then raised by 28% (the median by which the solid metals' calculated surface energies exceed their liquids' measured surface tensions), were 1.3 J/m² too high on average, and their differences hardly beat predicting none (1.15 against 1.26 J/m²). The work functions of 41 faces, nearly all of elements, were 0.31 eV off, and 0.11 eV too low on average. Works between other compounds, and the distance, are unchecked. About a fifth of the library was added after this comparison: most of its magnets, ordered alloys and semimetals, every crystal of over 24 atoms, and those with Pr, Nd or a noble gas.", "properties": {"work of separation": {"bar": "missed, with an error in a change of 1.18 J/m², against a bar of 0.45 and 1.44 for predicting no change", "least_change_taken_as_resolved": "1.45 J/m²"}, "contact potential": {"bar": "missed, with an error in a change of 0.41 eV, against a bar of 0.30 and 0.82 for predicting no change", "least_change_taken_as_resolved": "0.45 eV"}}}, "warnings": ["Co₂Si is taken to have no magnetic order, and so has no spin here, whether or not r²SCAN would give it a moment.", "Nothing tests how far the two crystals would react in time, or whether this interface could be grown. Other faces, endings or oxygen contents can give very different values."], "caution": "Some of these results are doubtful; see the notes after them.", "substrate": {"formula": "WN", "space_group": "P-6m2", "lattice_lengths_A": [2.845, 2.845, 2.888], "face": "(0001)", "cells_in_the_ending": 1, "outer_planes_before_relaxing": "W, N at 1.4 Å, W at 2.9 Å", "on_the_relaxed_bare_face": "each element's outermost atom lies at a depth of 0.0 Å for W and 1.4 Å for N", "bare_work_function_eV": 5.27}, "film": {"formula": "Co2Si", "space_group": "Pnma", "lattice_lengths_A": [4.798, 3.659, 6.982], "face": "(001)", "cells_in_the_ending": 1, "outer_planes_before_relaxing": "CoSi, Co at 1.1 Å, Co at 1.5 Å, CoSi at 2.4 Å", "on_the_relaxed_bare_face": "each element's outermost atom lies at a depth of 0.0 Å for Co and 0.1 Å for Si", "note": "The lattice lengths are the unstrained crystal's, and the bare levels the strained film's.", "bare_work_function_eV": 4.9}, "fit": "3 cells of Co₂Si(001) on 8 of WN(0001), with [100] along [1-100], in 56.1 Å² and 136 atoms; the film is strained by +3.7% and +2.7% in the plane and −2.0% along its normal", "values": {"work_of_separation_J_per_m2": 6.1, "shortest_distance_across_A": 2.3, "contact_potential_eV": -0.38}, "standard_errors": {}, "definitions": {"work_of_separation_J_per_m2": "The energy to part the interface into two relaxed slabs, with the film still strained.", "shortest_distance_across_A": "The shortest distance between an atom of the substrate and one of the film.", "contact_potential_eV": "The film's work function less the substrate's, on the bare faces that join."}, "search": ["the learned potential PET-MAD, with D3's dispersion, relaxed 32 placings of 2 pairs of endings, and has a work of separation of 5.88 J/m² for this one", "WN ends, before relaxing and in one cell of its face, in W, N at 1.4 Å, W at 2.9 Å", "Co₂Si ends, before relaxing and in one cell of its face, in CoSi, Co at 1.1 Å, Co at 1.5 Å, CoSi at 2.4 Å"], "other_endings": [], "bonding": "shortest distance across 2.30 Å (Co–W, the film's atom first); contacts within 1.17 times their covalent radii and 0.7 Å of both atoms' shortest: Co–W 32.1 per nm² at 2.30–2.97 Å, Si–W 19.6 per nm² at 2.51–3.16 Å", "structure": {"cell_A": [[0.0, 4.927, 0.0], [-11.38, 0.0, 0.0], [0.0, 0.0, 38.4]], "symbols": "N W N W N W N W N W N W N W N W N W N W N W N W N W N W N W N W N W N W N W N W N W N W N W N W N W N W N W N W N W N W N W N W Co Si Co Co Si Co Co Si Co Co Si Co Co Si Co Co Si Co Co Si Co Co Si Co Co Si Co Co Si Co Co Si Co Co Si Co Co Si Co Co Si Co Co Si Co Co Si Co Co Si Co Co Si Co Co Si Co Co Si Co Co Si Co Co Si Co Co Si Co Co Si Co", "substrate_atoms": 64, "positions_from_the_learned_potential_A": [[-8.53, 1.65, 7.11], [-8.53, 0.0, 8.24], [-8.53, 1.64, 9.78], [-8.53, 0.0, 11.15], [-8.55, 1.64, 12.58], [-8.56, 4.92, 14.01], [-8.52, 1.63, 15.44], [-8.42, 4.83, 16.83], [-9.95, 4.11, 7.11], [-9.95, 2.47, 8.24], [-9.95, 4.11, 9.78], [-9.96, 2.47, 11.15], [-9.96, 4.1, 12.58], [-9.96, 2.43, 14.07], [-9.97, 4.06, 15.45], [-9.88, 2.44, 17.09], [-5.68, 1.65, 7.11], [-5.68, 0.0, 8.24], [-5.69, 1.64, 9.78], [-5.69, 0.0, 11.15], [-5.69, 1.65, 12.56], [-5.7, 0.0, 14.04], [-5.69, 1.68, 15.27], [-5.64, 0.05, 17.92], [-7.11, 4.11, 7.11], [-7.11, 2.47, 8.24], [-7.11, 4.11, 9.78], [-7.11, 2.47, 11.15], [-7.13, 4.11, 12.56], [-7.14, 2.47, 13.99], [-7.14, 4.1, 15.3], [-6.95, 2.46, 16.87], [-2.84, 1.65, 7.11], [-2.84, 0.0, 8.24], [-2.84, 1.64, 9.78], [-2.84, 0.0, 11.15], [-2.83, 1.65, 12.57], [-2.84, 0.01, 13.97], [-2.88, 1.63, 15.33], [-2.93, 4.87, 16.81], [-4.26, 4.11, 7.11], [-4.26, 2.47, 8.24], [-4.26, 4.11, 9.78], [-4.27, 2.47, 11.15], [-4.26, 4.11, 12.56], [-4.26, 2.47, 13.97], [-4.24, 4.1, 15.28], [-4.33, 2.47, 16.84], [-11.37, 1.65, 7.11], [-11.37, 0.0, 8.24], [-11.38, 1.64, 9.78], [-11.38, 0.0, 11.15], [-11.38, 1.64, 12.59], [-11.37, 0.01, 14.02], [-11.35, 1.62, 15.41], [-0.07, 4.8, 16.84], [-1.42, 4.11, 7.11], [-1.42, 2.47, 8.24], [-1.42, 4.11, 9.78], [-1.42, 2.47, 11.15], [-1.41, 4.1, 12.57], [-1.4, 2.45, 14.09], [-1.43, 4.14, 15.32], [-1.55, 2.34, 17.6], [-9.41, 3.94, 31.29], [-9.41, 1.38, 31.18], [-11.3, 2.71, 30.47], [-11.31, 0.3, 30.09], [-9.41, 4.1, 29.16], [-9.41, 1.74, 28.94], [-11.3, 3.42, 28.12], [-11.3, 1.1, 27.88], [-9.41, 4.91, 27.05], [-9.41, 2.44, 26.6], [-11.3, 3.61, 25.85], [-11.3, 0.98, 25.6], [-9.41, 4.21, 24.69], [-9.41, 1.59, 24.45], [-11.3, 2.75, 23.7], [-11.3, 0.28, 23.26], [-9.37, 4.06, 22.44], [-9.4, 1.77, 22.22], [-11.31, 3.48, 21.37], [-11.31, 1.13, 21.16], [-9.42, 4.92, 20.3], [-9.49, 2.48, 19.92], [-11.2, 3.74, 19.12], [-11.19, 1.15, 18.9], [-1.82, 3.94, 31.29], [-1.82, 1.38, 31.18], [-3.72, 2.71, 30.47], [-3.72, 0.3, 30.09], [-1.82, 4.1, 29.16], [-1.82, 1.74, 28.94], [-3.72, 3.42, 28.12], [-3.72, 1.1, 27.88], [-1.82, 4.91, 27.05], [-1.82, 2.44, 26.6], [-3.72, 3.61, 25.85], [-3.72, 0.98, 25.6], [-1.82, 4.21, 24.69], [-1.82, 1.59, 24.45], [-3.73, 2.75, 23.67], [-3.74, 0.27, 23.23], [-1.86, 4.07, 22.42], [-1.83, 1.75, 22.23], [-3.74, 3.44, 21.24], [-3.71, 1.1, 21.14], [-1.79, 4.92, 20.22], [-1.68, 2.49, 19.9], [-3.53, 3.67, 19.02], [-3.58, 1.16, 18.92], [-5.61, 3.94, 31.29], [-5.62, 1.38, 31.18], [-7.51, 2.71, 30.47], [-7.51, 0.3, 30.09], [-5.61, 4.1, 29.16], [-5.61, 1.74, 28.94], [-7.51, 3.42, 28.12], [-7.51, 1.1, 27.88], [-5.61, 4.91, 27.05], [-5.61, 2.44, 26.6], [-7.51, 3.61, 25.85], [-7.51, 0.98, 25.6], [-5.61, 4.21, 24.69], [-5.61, 1.59, 24.45], [-7.5, 2.76, 23.67], [-7.49, 0.29, 23.22], [-5.6, 4.03, 22.45], [-5.62, 1.77, 22.15], [-7.48, 3.46, 21.26], [-7.53, 1.16, 21.09], [-5.65, 0.08, 20.21], [-5.67, 2.59, 19.22], [-7.77, 3.69, 19.04], [-7.82, 1.19, 18.81]], "relaxed_positions_A": [[-8.53, 1.65, 7.11], [-8.53, 0.0, 8.24], [-8.53, 1.64, 9.78], [-8.53, 0.0, 11.15], [-8.54, 1.64, 12.59], [-8.56, 4.92, 14.01], [-8.54, 1.65, 15.46], [-8.44, 4.87, 16.83], [-9.95, 4.11, 7.11], [-9.95, 2.47, 8.24], [-9.95, 4.11, 9.78], [-9.96, 2.47, 11.15], [-9.96, 4.1, 12.59], [-9.96, 2.43, 14.06], [-9.96, 4.05, 15.46], [-9.89, 2.44, 17.08], [-5.68, 1.65, 7.11], [-5.68, 0.0, 8.24], [-5.69, 1.64, 9.78], [-5.69, 0.0, 11.15], [-5.7, 1.65, 12.56], [-5.7, 0.0, 14.04], [-5.69, 1.66, 15.29], [-5.64, 0.06, 17.87], [-7.11, 4.11, 7.11], [-7.11, 2.47, 8.24], [-7.11, 4.11, 9.78], [-7.11, 2.47, 11.15], [-7.13, 4.11, 12.56], [-7.13, 2.46, 14.0], [-7.13, 4.12, 15.31], [-6.97, 2.48, 16.85], [-2.84, 1.65, 7.11], [-2.84, 0.0, 8.24], [-2.84, 1.64, 9.78], [-2.84, 0.0, 11.15], [-2.84, 1.64, 12.57], [-2.84, -0.0, 13.98], [-2.86, 1.64, 15.35], [-2.93, 4.89, 16.8], [-4.26, 4.11, 7.11], [-4.26, 2.47, 8.24], [-4.26, 4.11, 9.78], [-4.27, 2.47, 11.15], [-4.26, 4.1, 12.56], [-4.26, 2.45, 13.98], [-4.26, 4.1, 15.29], [-4.35, 2.49, 16.82], [-11.37, 1.65, 7.11], [-11.37, 0.0, 8.24], [-11.38, 1.64, 9.78], [-11.38, 0.0, 11.15], [-11.38, 1.64, 12.58], [-11.37, -0.0, 14.02], [-11.35, 1.62, 15.39], [-0.06, 4.79, 16.83], [-1.42, 4.11, 7.11], [-1.42, 2.47, 8.24], [-1.42, 4.11, 9.78], [-1.42, 2.47, 11.15], [-1.42, 4.11, 12.57], [-1.41, 2.44, 14.09], [-1.44, 4.1, 15.33], [-1.54, 2.4, 17.61], [-9.39, 3.98, 31.3], [-9.39, 1.43, 31.19], [-11.29, 2.75, 30.48], [-11.29, 0.35, 30.1], [-9.39, 4.14, 29.17], [-9.39, 1.79, 28.95], [-11.29, 3.46, 28.13], [-11.28, 1.14, 27.89], [-9.39, 4.95, 27.06], [-9.39, 2.49, 26.61], [-11.29, 3.65, 25.86], [-11.28, 1.02, 25.61], [-9.39, 4.26, 24.7], [-9.39, 1.63, 24.46], [-11.28, 2.81, 23.7], [-11.28, 0.33, 23.25], [-9.35, 4.08, 22.45], [-9.38, 1.8, 22.21], [-11.3, 3.52, 21.37], [-11.29, 1.18, 21.13], [-9.41, 4.94, 20.31], [-9.49, 2.51, 19.89], [-11.2, 3.78, 19.11], [-11.19, 1.17, 18.87], [-1.8, 3.98, 31.3], [-1.81, 1.43, 31.19], [-3.7, 2.75, 30.48], [-3.7, 0.35, 30.1], [-1.8, 4.14, 29.17], [-1.8, 1.79, 28.95], [-3.7, 3.46, 28.13], [-3.7, 1.14, 27.89], [-1.8, 4.95, 27.06], [-1.8, 2.49, 26.61], [-3.7, 3.65, 25.86], [-3.7, 1.02, 25.61], [-1.8, 4.26, 24.7], [-1.8, 1.63, 24.46], [-3.71, 2.81, 23.67], [-3.72, 0.34, 23.23], [-1.85, 4.09, 22.43], [-1.81, 1.77, 22.23], [-3.74, 3.51, 21.24], [-3.69, 1.17, 21.11], [-1.77, 4.94, 20.24], [-1.7, 2.51, 19.91], [-3.52, 3.71, 19.01], [-3.56, 1.18, 18.87], [-5.6, 3.98, 31.3], [-5.6, 1.43, 31.19], [-7.49, 2.75, 30.48], [-7.5, 0.35, 30.1], [-5.6, 4.14, 29.17], [-5.6, 1.79, 28.95], [-7.49, 3.46, 28.13], [-7.49, 1.14, 27.89], [-5.6, 4.95, 27.06], [-5.6, 2.49, 26.61], [-7.49, 3.65, 25.86], [-7.49, 1.02, 25.61], [-5.6, 4.26, 24.7], [-5.6, 1.63, 24.46], [-7.49, 2.81, 23.67], [-7.48, 0.35, 23.21], [-5.59, 4.07, 22.46], [-5.6, 1.81, 22.15], [-7.44, 3.51, 21.26], [-7.49, 1.2, 21.06], [-5.6, 0.12, 20.2], [-5.66, 2.67, 19.29], [-7.76, 3.72, 19.03], [-7.82, 1.22, 18.78]], "largest_force_eV_per_A": 0.047}, "notes_on_the_results": {"warnings": ["The crystals have begun to react or mix, and the values include that. These atoms have lost at least half of their shortest bonds to their own crystal, and are bonded to the other: 1 W of WN (from N to Co).", "Co₂Si relaxed to a volume 6% under that of the measured structure from which it started."]}, "run_times": ["structure search with the learned potential PET-MAD and D3 (136 atoms): 400 s on 16 vCPUs (AMD EPYC).", "r²SCAN+rVV10 relaxation of a slab in our DFT code, 3 runs (64 to 136 atoms): 31 to 399 s each on 16 vCPUs (AMD EPYC).", "r²SCAN+rVV10 single point of a slab in our DFT code, 3 runs (64 to 136 atoms): 73 to 493 s each on 16 vCPUs (AMD EPYC)."]}